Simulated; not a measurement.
{"material": "amorphous Si₁O₀.₄₄N₁.₀₄ on 4H-SiC", "family": "amorphous insulators on GaN and silicon carbide", "design": {"channel": "4H-SiC", "host": "Si", "guest": "Si", "share": 0.4, "nitrogen": 0.7}, "what": "one periodic stack of amorphous Si₁O₀.₄₄N₁.₀₄ and 4H-SiC(0001), with two interfaces", "formula": "C120H24N58O25Si170", "method": "Quenched from the melt with the learned potential PET-MAD, and partly relaxed in r²SCAN with the channel's inner planes held. The barriers use this stack's line-up, HSE06 edges for the channel, and dielectric-dependent PBE0 edges for the vibrating glass. The channel is two mirrored halves, whose backs are capped with hydrogen and face each other across a gap.", "check_against_measurements": {"summary": "Barriers for holes were compared with 18 photoemission values from three groups, mostly of simple oxides on GaN. A change of insulator within one group's values was 0.63 eV off, against 1.03 eV for predicting no change, but among the metal oxides alone it was hardly better than predicting no change. Barriers for electrons failed the same check (1.6 eV off, no better than no change), and oxynitrides, the interface's own dipole and the other properties are unchecked.", "properties": {"barrier for holes": {"bar": "missed, with an error in a change of 0.63 eV, where 0.5 was allowed and predicting no change gives 1.03", "least_change_taken_as_resolved": "0.65 eV"}}, "failed": {"barrier for electrons": "an error in a change of 1.63 eV, against a bar of 0.50 and 1.60 for predicting no change"}}, "known_limit": "Against 12 measured cases on GaN and SiC, ten of this method's conduction edges were within about 0.8 eV, as often high as low. MgO's was about 3 eV too low, and that of an oxide of Al and Ti 1.5 eV too high. So a change in the barrier for electrons between insulators was no better than predicting none.", "caveats": ["By our own rule, a cell is partly crystallised if its cations' strongest Bragg peak is over half a perfect crystal's. Glassy ones have 0.15 to 0.4 of it, and some lie between.", "The hybrid's gaps of these glasses can miss those of real films by about 2 eV either way. Silica's is 9.9 eV against a measured 8.9 (Afanas'ev and Stesmans, 2000), and MgO's barriers on GaN are 2.3 eV for holes and 0.1 for electrons, against a measured 1.2 and 2.8 (Supardan and colleagues, 2019)."], "quench_ps": 13.8, "partly_crystallised": false, "strongest_bragg_peak_of_the_cations": 0.176, "barriers_ev": {"electrons": 1.434, "holes": 1.217}, "r2scan_gap_at_one_k_point_ev": 0.019, "largest_force_left_ev_angstrom": 0.045, "structure_from_learned_potential": {"lattice_angstrom": [[9.228, 5.328, 0.0], [-9.228, 5.328, 0.0], [0.0, 0.0, 46.567]], "sites_fractional": [["Si", 0.9985, 0.5025, 0.5888], ["Si", 0.1774, 0.843, 0.5886], ["Si", 0.0045, 0.998, 0.5886], ["Si", 0.1613, 0.3326, 0.5887], ["Si", 0.3334, 0.6699, 0.5891], ["Si", 0.3352, 0.1751, 0.587], ["Si", 0.4933, 0.501, 0.5872], ["Si", 0.6663, 0.8325, 0.5907], ["Si", 0.5038, 0.0034, 0.5911], ["Si", 0.6637, 0.335, 0.5896], ["Si", 0.8334, 0.667, 0.5881], ["Si", 0.8306, 0.1701, 0.5911], ["C", 0.1671, 0.6707, 0.5759], ["C", 0.3404, 0.0084, 0.5747], ["C", 0.1641, 0.1667, 0.5743], ["C", 0.3271, 0.5013, 0.5739], ["C", 0.5021, 0.8366, 0.5754], ["C", 0.5014, 0.3382, 0.5745], ["C", 0.6661, 0.6676, 0.5751], ["C", 0.8352, 0.0014, 0.578], ["C", 0.666, 0.1685, 0.5762], ["C", 0.831, 0.4998, 0.5751], ["C", 0.0034, 0.8339, 0.5747], ["C", 0.996, 0.3341, 0.5753], ["Si", 0.167, 0.6673, 0.5349], ["Si", 0.3352, 0.0014, 0.5345], ["Si", 0.1658, 0.1664, 0.5342], ["Si", 0.332, 0.5006, 0.5342], ["Si", 0.5005, 0.834, 0.5351], ["Si", 0.5007, 0.3342, 0.5343], ["Si", 0.6664, 0.6671, 0.5347], ["Si", 0.8335, 0.0003, 0.5356], ["Si", 0.6662, 0.1666, 0.5352], ["Si", 0.8326, 0.4995, 0.5346], ["Si", 0.0009, 0.8335, 0.5344], ["Si", 0.999, 0.3332, 0.5349], ["C", 0.1667, 0.5, 0.521], ["C", 0.3333, 0.8333, 0.521], ["C", 0.1667, 1.0, 0.521], ["C", 0.3333, 0.3333, 0.521], ["C", 0.5, 0.6667, 0.521], ["C", 0.5, 0.1667, 0.521], ["C", 0.6667, 0.5, 0.521], ["C", 0.8333, 0.8333, 0.521], ["C", 0.6667, 1.0, 0.521], ["C", 0.8333, 0.3333, 0.521], ["C", 0.0, 0.6667, 0.521], ["C", 0.0, 0.1667, 0.521], ["Si", 0.1667, 0.5, 0.4804], ["Si", 0.3333, 0.8333, 0.4804], ["Si", 0.1667, 1.0, 0.4804], ["Si", 0.3333, 0.3333, 0.4804], ["Si", 0.5, 0.6667, 0.4804], ["Si", 0.5, 0.1667, 0.4804], ["Si", 0.6667, 0.5, 0.4804], ["Si", 0.8333, 0.8333, 0.4804], ["Si", 0.6667, 1.0, 0.4804], ["Si", 0.8333, 0.3333, 0.4804], ["Si", 0.0, 0.6667, 0.4804], ["Si", 0.0, 0.1667, 0.4804], ["C", 0.1667, 0.6667, 0.4668], ["C", 0.3333, 0.0, 0.4668], ["C", 0.1667, 0.1667, 0.4668], ["C", 0.3333, 0.5, 0.4668], ["C", 0.5, 0.8333, 0.4668], ["C", 0.5, 0.3333, 0.4668], ["C", 0.6667, 0.6667, 0.4668], ["C", 0.8333, 0.0, 0.4668], ["C", 0.6667, 0.1667, 0.4668], ["C", 0.8333, 0.5, 0.4668], ["C", 0.0, 0.8333, 0.4668], ["C", 0.0, 0.3333, 0.4668], ["Si", 0.1667, 0.6667, 0.4263], ["Si", 0.3333, 0.0, 0.4263], ["Si", 0.1667, 0.1667, 0.4263], ["Si", 0.3333, 0.5, 0.4263], ["Si", 0.5, 0.8333, 0.4263], ["Si", 0.5, 0.3333, 0.4263], ["Si", 0.6667, 0.6667, 0.4263], ["Si", 0.8333, 0.0, 0.4263], ["Si", 0.6667, 0.1667, 0.4263], ["Si", 0.8333, 0.5, 0.4263], ["Si", 0.0, 0.8333, 0.4263], ["Si", 0.0, 0.3333, 0.4263], ["C", 1.0, 0.5, 0.4129], ["C", 0.1667, 0.8333, 0.4129], ["C", 0.0, 0.0, 0.4129], ["C", 0.1667, 0.3333, 0.4129], ["C", 0.3333, 0.6667, 0.4129], ["C", 0.3333, 0.1667, 0.4129], ["C", 0.5, 0.5, 0.4129], ["C", 0.6667, 0.8333, 0.4129], ["C", 0.5, 1.0, 0.4129], ["C", 0.6667, 0.3333, 0.4129], ["C", 0.8333, 0.6667, 0.4129], ["C", 0.8333, 0.1667, 0.4129], ["Si", 1.0, 0.5, 0.3722], ["Si", 0.1667, 0.8333, 0.3722], ["Si", 0.0, 0.0, 0.3722], ["Si", 0.1667, 0.3333, 0.3722], ["Si", 0.3333, 0.6667, 0.3722], ["Si", 0.3333, 0.1667, 0.3722], ["Si", 0.5, 0.5, 0.3722], ["Si", 0.6667, 0.8333, 0.3722], ["Si", 0.5, 1.0, 0.3722], ["Si", 0.6667, 0.3333, 0.3722], ["Si", 0.8333, 0.6667, 0.3722], ["Si", 0.8333, 0.1667, 0.3722], ["C", 0.1667, 0.6667, 0.3587], ["C", 0.3333, 0.0, 0.3587], ["C", 0.1667, 0.1667, 0.3587], ["C", 0.3333, 0.5, 0.3587], ["C", 0.5, 0.8333, 0.3587], ["C", 0.5, 0.3333, 0.3587], ["C", 0.6667, 0.6667, 0.3587], ["C", 0.8333, 0.0, 0.3587], ["C", 0.6667, 0.1667, 0.3587], ["C", 0.8333, 0.5, 0.3587], ["C", 0.0, 0.8333, 0.3587], ["C", 0.0, 0.3333, 0.3587], ["H", 0.1667, 0.6667, 0.3357], ["H", 0.3333, 0.0, 0.3357], ["H", 0.1667, 0.1667, 0.3357], ["H", 0.3333, 0.5, 0.3357], ["H", 0.5, 0.8333, 0.3357], ["H", 0.5, 0.3333, 0.3357], ["H", 0.6667, 0.6667, 0.3357], ["H", 0.8333, 0.0, 0.3357], ["H", 0.6667, 0.1667, 0.3357], ["H", 0.8333, 0.5, 0.3357], ["H", 0.0, 0.8333, 0.3357], ["H", 0.0, 0.3333, 0.3357], ["Si", 0.9962, 0.5003, 0.0005], ["Si", 0.1681, 0.8362, 0.001], ["Si", 0.0027, 0.0019, 0.9994], ["Si", 0.1685, 0.3384, 0.9993], ["Si", 0.3286, 0.6601, 0.9981], ["Si", 0.3398, 0.1686, 0.0007], ["Si", 0.5058, 0.5009, 0.0012], ["Si", 0.6638, 0.8325, 0.0005], ["Si", 0.4995, 0.9951, 0.9994], ["Si", 0.6714, 0.3366, 0.9997], ["Si", 0.8375, 0.6718, 0.0002], ["Si", 0.8399, 0.1721, 0.9987], ["C", 0.1679, 0.6679, 0.0131], ["C", 0.337, 0.0009, 0.0142], ["C", 0.1697, 0.1691, 0.0123], ["C", 0.3368, 0.5007, 0.0132], ["C", 0.4967, 0.8298, 0.0134], ["C", 0.5033, 0.3342, 0.0145], ["C", 0.6699, 0.6697, 0.0142], ["C", 0.8342, 0.0016, 0.0122], ["C", 0.6685, 0.1662, 0.0117], ["C", 0.8313, 0.5035, 0.0142], ["C", 0.0019, 0.8358, 0.0144], ["C", 0.0018, 0.3339, 0.0148], ["Si", 0.1674, 0.6667, 0.0536], ["Si", 0.3342, 0.0001, 0.0542], ["Si", 0.1669, 0.1672, 0.0534], ["Si", 0.3335, 0.5002, 0.0538], ["Si", 0.4988, 0.8324, 0.0539], ["Si", 0.5006, 0.3335, 0.0544], ["Si", 0.6673, 0.6672, 0.0543], ["Si", 0.8338, 0.0007, 0.0534], ["Si", 0.6672, 0.1667, 0.0533], ["Si", 0.8328, 0.5007, 0.0542], ["Si", 0.0, 0.8335, 0.0543], ["Si", 0.0001, 0.3331, 0.0541], ["C", 0.1667, 0.5, 0.0675], ["C", 0.3333, 0.8333, 0.0675], ["C", 0.1667, 1.0, 0.0675], ["C", 0.3333, 0.3333, 0.0675], ["C", 0.5, 0.6667, 0.0675], ["C", 0.5, 0.1667, 0.0675], ["C", 0.6667, 0.5, 0.0675], ["C", 0.8333, 0.8333, 0.0675], ["C", 0.6667, 1.0, 0.0675], ["C", 0.8333, 0.3333, 0.0675], ["C", 0.0, 0.6667, 0.0675], ["C", 0.0, 0.1667, 0.0675], ["Si", 0.1667, 0.5, 0.1081], ["Si", 0.3333, 0.8333, 0.1081], ["Si", 0.1667, 1.0, 0.1081], ["Si", 0.3333, 0.3333, 0.1081], ["Si", 0.5, 0.6667, 0.1081], ["Si", 0.5, 0.1667, 0.1081], ["Si", 0.6667, 0.5, 0.1081], ["Si", 0.8333, 0.8333, 0.1081], ["Si", 0.6667, 1.0, 0.1081], ["Si", 0.8333, 0.3333, 0.1081], ["Si", 0.0, 0.6667, 0.1081], ["Si", 0.0, 0.1667, 0.1081], ["C", 0.1667, 0.6667, 0.1217], ["C", 0.3333, 0.0, 0.1217], ["C", 0.1667, 0.1667, 0.1217], ["C", 0.3333, 0.5, 0.1217], ["C", 0.5, 0.8333, 0.1217], ["C", 0.5, 0.3333, 0.1217], ["C", 0.6667, 0.6667, 0.1217], ["C", 0.8333, 0.0, 0.1217], ["C", 0.6667, 0.1667, 0.1217], ["C", 0.8333, 0.5, 0.1217], ["C", 0.0, 0.8333, 0.1217], ["C", 0.0, 0.3333, 0.1217], ["Si", 0.1667, 0.6667, 0.1622], ["Si", 0.3333, 0.0, 0.1622], ["Si", 0.1667, 0.1667, 0.1622], ["Si", 0.3333, 0.5, 0.1622], ["Si", 0.5, 0.8333, 0.1622], ["Si", 0.5, 0.3333, 0.1622], ["Si", 0.6667, 0.6667, 0.1622], ["Si", 0.8333, 0.0, 0.1622], ["Si", 0.6667, 0.1667, 0.1622], ["Si", 0.8333, 0.5, 0.1622], ["Si", 0.0, 0.8333, 0.1622], ["Si", 0.0, 0.3333, 0.1622], ["C", 1.0, 0.5, 0.1756], ["C", 0.1667, 0.8333, 0.1756], ["C", 0.0, 0.0, 0.1756], ["C", 0.1667, 0.3333, 0.1756], ["C", 0.3333, 0.6667, 0.1756], ["C", 0.3333, 0.1667, 0.1756], ["C", 0.5, 0.5, 0.1756], ["C", 0.6667, 0.8333, 0.1756], ["C", 0.5, 1.0, 0.1756], ["C", 0.6667, 0.3333, 0.1756], ["C", 0.8333, 0.6667, 0.1756], ["C", 0.8333, 0.1667, 0.1756], ["Si", 1.0, 0.5, 0.2163], ["Si", 0.1667, 0.8333, 0.2163], ["Si", 0.0, 0.0, 0.2163], ["Si", 0.1667, 0.3333, 0.2163], ["Si", 0.3333, 0.6667, 0.2163], ["Si", 0.3333, 0.1667, 0.2163], ["Si", 0.5, 0.5, 0.2163], ["Si", 0.6667, 0.8333, 0.2163], ["Si", 0.5, 1.0, 0.2163], ["Si", 0.6667, 0.3333, 0.2163], ["Si", 0.8333, 0.6667, 0.2163], ["Si", 0.8333, 0.1667, 0.2163], ["C", 0.1667, 0.6667, 0.2298], ["C", 0.3333, 0.0, 0.2298], ["C", 0.1667, 0.1667, 0.2298], ["C", 0.3333, 0.5, 0.2298], ["C", 0.5, 0.8333, 0.2298], ["C", 0.5, 0.3333, 0.2298], ["C", 0.6667, 0.6667, 0.2298], ["C", 0.8333, 0.0, 0.2298], ["C", 0.6667, 0.1667, 0.2298], ["C", 0.8333, 0.5, 0.2298], ["C", 0.0, 0.8333, 0.2298], ["C", 0.0, 0.3333, 0.2298], ["H", 0.1667, 0.6667, 0.2528], ["H", 0.3333, 0.0, 0.2528], ["H", 0.1667, 0.1667, 0.2528], ["H", 0.3333, 0.5, 0.2528], ["H", 0.5, 0.8333, 0.2528], ["H", 0.5, 0.3333, 0.2528], ["H", 0.6667, 0.6667, 0.2528], ["H", 0.8333, 0.0, 0.2528], ["H", 0.6667, 0.1667, 0.2528], ["H", 0.8333, 0.5, 0.2528], ["H", 0.0, 0.8333, 0.2528], ["H", 0.0, 0.3333, 0.2528], ["N", 0.3495, 0.6903, 0.6264], ["O", 0.8824, 0.8104, 0.8696], ["Si", 0.9256, 0.3633, 0.7902], ["Si", 0.1481, 0.3726, 0.6919], ["Si", 0.4212, 0.5444, 0.7829], ["N", 0.7944, 0.4783, 0.672], ["N", 0.5939, 0.6193, 0.7688], ["N", 0.0451, 0.9457, 0.7218], ["Si", 0.5121, 0.6516, 0.9014], ["N", 0.6902, 0.9855, 0.6752], ["N", 0.0321, 0.86, 0.9135], ["N", 0.4535, 0.9914, 0.7772], ["Si", 0.3535, 0.3312, 0.9008], ["O", 0.2686, 0.5032, 0.8373], ["Si", 0.7953, 0.004, 0.7474], ["O", 0.0047, 0.9905, 0.9642], ["N", 0.1445, 0.3195, 0.6252], ["Si", 0.6693, 0.0845, 0.6509], ["Si", 0.3417, 0.7969, 0.7829], ["N", 0.0788, 0.4322, 0.9199], ["O", 0.745, 0.5005, 0.7834], ["N", 0.535, 0.4994, 0.9644], ["O", 0.0234, 0.3961, 0.8633], ["N", 0.0173, 0.7316, 0.6649], ["O", 0.3248, 0.9999, 0.9169], ["Si", 0.4128, 0.491, 0.8456], ["N", 0.7694, 0.7015, 0.822], ["Si", 0.6945, 0.2045, 0.7098], ["N", 0.1561, 0.3571, 0.9633], ["N", 0.8515, 0.8497, 0.6733], ["N", 0.9873, 0.1087, 0.7582], ["Si", 0.3491, 0.8418, 0.6424], ["O", 0.6596, 0.3361, 0.9642], ["N", 0.6351, 0.8063, 0.9638], ["N", 0.5447, 0.6679, 0.6726], ["O", 0.199, 0.4956, 0.7176], ["N", 0.6525, 0.8035, 0.6269], ["O", 0.0772, 0.2031, 0.7019], ["Si", 0.3366, 0.9984, 0.9513], ["Si", 0.3339, 0.3419, 0.6423], ["N", 0.0823, 0.8071, 0.8189], ["Si", 0.9327, 0.712, 0.8896], ["N", 0.4905, 0.3638, 0.6672], ["N", 0.3076, 0.8032, 0.6776], ["Si", 0.841, 0.5285, 0.7071], ["N", 0.0257, 0.2885, 0.8061], ["Si", 0.091, 0.2881, 0.7709], ["N", 0.1793, 0.6965, 0.7632], ["Si", 0.1754, 0.9865, 0.8317], ["O", 0.0151, 0.3658, 0.673], ["Si", 0.3772, 0.1085, 0.7823], ["Si", 0.1271, 0.6927, 0.802], ["O", 0.0312, 0.6321, 0.8882], ["Si", 0.6305, 0.3426, 0.6596], ["N", 0.5488, 0.6403, 0.8655], ["Si", 0.6755, 0.3532, 0.7637], ["O", 0.2125, 0.0373, 0.7695], ["N", 0.7991, 0.6526, 0.72], ["Si", 0.6913, 0.3773, 0.8809], ["Si", 0.9938, 0.4614, 0.8925], ["O", 0.6571, 0.3355, 0.6248], ["O", 0.4909, 0.7851, 0.9136], ["Si", 0.4035, 0.1947, 0.8518], ["N", 0.5738, 0.2508, 0.8607], ["Si", 0.9918, 0.3549, 0.9526], ["Si", 0.0088, 0.8495, 0.9502], ["Si", 0.1404, 0.7329, 0.6869], ["N", 0.2212, 0.8795, 0.6249], ["Si", 0.4716, 0.493, 0.6853], ["N", 0.4713, 0.9594, 0.9619], ["N", 0.8285, 0.1872, 0.6284], ["Si", 0.8762, 0.8311, 0.7089], ["Si", 0.6397, 0.0785, 0.7715], ["N", 0.3336, 0.6533, 0.9599], ["Si", 0.0934, 0.4259, 0.8316], ["N", 0.4884, 0.2719, 0.7639], ["O", 0.9322, 0.845, 0.7761], ["N", 0.1929, 0.0435, 0.6729], ["N", 0.9888, 0.4893, 0.6261], ["N", 0.4561, 0.4955, 0.6226], ["Si", 0.1565, 0.1029, 0.7018], ["Si", 0.2443, 0.494, 0.9386], ["N", 0.6396, 0.1968, 0.6758], ["O", 0.0282, 0.9986, 0.8246], ["Si", 0.4855, 0.6547, 0.6374], ["O", 0.7091, 0.9765, 0.7789], ["N", 0.3218, 0.189, 0.6235], ["Si", 0.9998, 0.3353, 0.6383], ["N", 0.3696, 0.3348, 0.8642], ["N", 0.8518, 0.6686, 0.6245], ["N", 0.0162, 0.5165, 0.8128], ["N", 0.842, 0.704, 0.9626], ["N", 0.0301, 0.6045, 0.7121], ["N", 0.4987, 0.4965, 0.7218], ["Si", 0.2157, 0.0285, 0.6394], ["Si", 0.3934, 0.341, 0.7427], ["Si", 0.0511, 0.9858, 0.7573], ["N", 0.3734, 0.1705, 0.964], ["O", 0.2971, 0.2056, 0.7223], ["N", 0.9708, 0.4864, 0.9658], ["N", 0.7015, 0.0947, 0.735], ["Si", 0.9385, 0.8338, 0.8109], ["N", 0.7354, 0.2563, 0.7845], ["Si", 0.6579, 0.5766, 0.7978], ["O", 0.5053, 0.3404, 0.916], ["Si", 0.5166, 0.3357, 0.9515], ["Si", 0.6717, 0.672, 0.9521], ["N", 0.361, 0.4903, 0.9124], ["Si", 0.4859, 0.8114, 0.9486], ["Si", 0.9392, 0.8169, 0.6473], ["N", 0.2441, 0.0322, 0.8656], ["O", 0.0272, 0.969, 0.6253], ["N", 0.1678, 0.8654, 0.9646], ["N", 0.285, 0.3809, 0.7668], ["Si", 0.726, 0.6753, 0.8581], ["O", 0.4104, 0.6905, 0.784], ["N", 0.2964, 0.4136, 0.673], ["Si", 0.1951, 0.0122, 0.9006], ["N", 0.7363, 0.3669, 0.7274], ["O", 0.6597, 0.6755, 0.9175], ["O", 0.8621, 0.1914, 0.9634], ["Si", 0.9131, 0.5731, 0.6451], ["N", 0.747, 0.8471, 0.7293], ["Si", 0.6513, 0.6543, 0.7347], ["Si", 0.1101, 0.5512, 0.7385], ["N", 0.7613, 0.5591, 0.8785], ["O", 0.2183, 0.1735, 0.9104], ["N", 0.5121, 0.9984, 0.629], ["O", 0.8161, 0.3624, 0.8977], ["N", 0.4858, 0.4953, 0.8132], ["N", 0.3408, 0.1209, 0.8177], ["Si", 0.6907, 0.8411, 0.6641], ["N", 0.0138, 0.392, 0.7578]]}, "structure_after_r2scan": {"lattice_angstrom": [[9.228, 5.328, 0.0], [-9.228, 5.328, 0.0], [0.0, 0.0, 46.567]], "sites_fractional": [["Si", 0.9984, 0.5015, 0.5884], ["Si", 0.1766, 0.842, 0.5883], ["Si", 0.0042, 0.997, 0.5879], ["Si", 0.1613, 0.3317, 0.5881], ["Si", 0.3329, 0.6693, 0.5886], ["Si", 0.3349, 0.1744, 0.5867], ["Si", 0.4939, 0.5001, 0.5867], ["Si", 0.6661, 0.8308, 0.5901], ["Si", 0.5038, 0.0022, 0.5904], ["Si", 0.6639, 0.3345, 0.5892], ["Si", 0.8343, 0.6662, 0.5879], ["Si", 0.8309, 0.1685, 0.5905], ["C", 0.1666, 0.6697, 0.5757], ["C", 0.3401, 0.0075, 0.5746], ["C", 0.1641, 0.1661, 0.5741], ["C", 0.3274, 0.5006, 0.5737], ["C", 0.5019, 0.8356, 0.5752], ["C", 0.5016, 0.3373, 0.5743], ["C", 0.6667, 0.6668, 0.5751], ["C", 0.8351, 0.0005, 0.5778], ["C", 0.6665, 0.1682, 0.5762], ["C", 0.8312, 0.4989, 0.5751], ["C", 0.0031, 0.8333, 0.5745], ["C", 0.9961, 0.3333, 0.5751], ["Si", 0.1668, 0.6672, 0.5347], ["Si", 0.3352, 0.0015, 0.5344], ["Si", 0.1656, 0.1661, 0.534], ["Si", 0.3319, 0.5004, 0.534], ["Si", 0.5005, 0.8338, 0.5348], ["Si", 0.5007, 0.334, 0.5341], ["Si", 0.6664, 0.6666, 0.5346], ["Si", 0.8336, 0.0, 0.5353], ["Si", 0.6663, 0.1666, 0.535], ["Si", 0.8325, 0.4994, 0.5345], ["Si", 0.0009, 0.8333, 0.5342], ["Si", 0.999, 0.3331, 0.5346], ["C", 0.1667, 0.5, 0.521], ["C", 0.3333, 0.8333, 0.521], ["C", 0.1667, 1.0, 0.521], ["C", 0.3333, 0.3333, 0.521], ["C", 0.5, 0.6667, 0.521], ["C", 0.5, 0.1667, 0.521], ["C", 0.6667, 0.5, 0.521], ["C", 0.8333, 0.8333, 0.521], ["C", 0.6667, 1.0, 0.521], ["C", 0.8333, 0.3333, 0.521], ["C", 0.0, 0.6667, 0.521], ["C", 0.0, 0.1667, 0.521], ["Si", 0.1667, 0.5, 0.4804], ["Si", 0.3333, 0.8333, 0.4804], ["Si", 0.1667, 1.0, 0.4804], ["Si", 0.3333, 0.3333, 0.4804], ["Si", 0.5, 0.6667, 0.4804], ["Si", 0.5, 0.1667, 0.4804], ["Si", 0.6667, 0.5, 0.4804], ["Si", 0.8333, 0.8333, 0.4804], ["Si", 0.6667, 1.0, 0.4804], ["Si", 0.8333, 0.3333, 0.4804], ["Si", 0.0, 0.6667, 0.4804], ["Si", 0.0, 0.1667, 0.4804], ["C", 0.1667, 0.6667, 0.4668], ["C", 0.3333, 0.0, 0.4668], ["C", 0.1667, 0.1667, 0.4668], ["C", 0.3333, 0.5, 0.4668], ["C", 0.5, 0.8333, 0.4668], ["C", 0.5, 0.3333, 0.4668], ["C", 0.6667, 0.6667, 0.4668], ["C", 0.8333, 0.0, 0.4668], ["C", 0.6667, 0.1667, 0.4668], ["C", 0.8333, 0.5, 0.4668], ["C", 0.0, 0.8333, 0.4668], ["C", 0.0, 0.3333, 0.4668], ["Si", 0.1667, 0.6667, 0.4263], ["Si", 0.3333, 0.0, 0.4263], ["Si", 0.1667, 0.1667, 0.4263], ["Si", 0.3333, 0.5, 0.4263], ["Si", 0.5, 0.8333, 0.4263], ["Si", 0.5, 0.3333, 0.4263], ["Si", 0.6667, 0.6667, 0.4263], ["Si", 0.8333, 0.0, 0.4263], ["Si", 0.6667, 0.1667, 0.4263], ["Si", 0.8333, 0.5, 0.4263], ["Si", 0.0, 0.8333, 0.4263], ["Si", 0.0, 0.3333, 0.4263], ["C", 1.0, 0.5, 0.4129], ["C", 0.1667, 0.8333, 0.4129], ["C", 0.0, 0.0, 0.4129], ["C", 0.1667, 0.3333, 0.4129], ["C", 0.3333, 0.6667, 0.4129], ["C", 0.3333, 0.1667, 0.4129], ["C", 0.5, 0.5, 0.4129], ["C", 0.6667, 0.8333, 0.4129], ["C", 0.5, 1.0, 0.4129], ["C", 0.6667, 0.3333, 0.4129], ["C", 0.8333, 0.6667, 0.4129], ["C", 0.8333, 0.1667, 0.4129], ["Si", 1.0, 0.5, 0.3722], ["Si", 0.1667, 0.8333, 0.3722], ["Si", 0.0, 0.0, 0.3722], ["Si", 0.1667, 0.3333, 0.3722], ["Si", 0.3333, 0.6667, 0.3722], ["Si", 0.3333, 0.1667, 0.3722], ["Si", 0.5, 0.5, 0.3722], ["Si", 0.6667, 0.8333, 0.3722], ["Si", 0.5, 1.0, 0.3722], ["Si", 0.6667, 0.3333, 0.3722], ["Si", 0.8333, 0.6667, 0.3722], ["Si", 0.8333, 0.1667, 0.3722], ["C", 0.1667, 0.6667, 0.3587], ["C", 0.3333, 0.0, 0.3587], ["C", 0.1667, 0.1667, 0.3587], ["C", 0.3333, 0.5, 0.3587], ["C", 0.5, 0.8333, 0.3587], ["C", 0.5, 0.3333, 0.3587], ["C", 0.6667, 0.6667, 0.3587], ["C", 0.8333, 0.0, 0.3587], ["C", 0.6667, 0.1667, 0.3587], ["C", 0.8333, 0.5, 0.3587], ["C", 0.0, 0.8333, 0.3587], ["C", 0.0, 0.3333, 0.3587], ["H", 0.1667, 0.6667, 0.3357], ["H", 0.3333, 0.0, 0.3357], ["H", 0.1667, 0.1667, 0.3357], ["H", 0.3333, 0.5, 0.3357], ["H", 0.5, 0.8333, 0.3357], ["H", 0.5, 0.3333, 0.3357], ["H", 0.6667, 0.6667, 0.3357], ["H", 0.8333, 0.0, 0.3357], ["H", 0.6667, 0.1667, 0.3357], ["H", 0.8333, 0.5, 0.3357], ["H", 0.0, 0.8333, 0.3357], ["H", 0.0, 0.3333, 0.3357], ["Si", 0.9961, 0.4984, 0.001], ["Si", 0.166, 0.8344, 0.0009], ["Si", 0.0007, 0.9994, 0.9993], ["Si", 0.1669, 0.3351, 0.9998], ["Si", 0.3278, 0.6577, 0.9982], ["Si", 0.3374, 0.1652, 0.0007], ["Si", 0.5038, 0.498, 0.0012], ["Si", 0.6622, 0.8299, 0.0003], ["Si", 0.4973, 0.9919, 0.9992], ["Si", 0.6679, 0.3324, 0.9996], ["Si", 0.8355, 0.6697, 0.0001], ["Si", 0.8365, 0.1685, 0.9991], ["C", 0.1667, 0.666, 0.0128], ["C", 0.3351, 0.998, 0.0142], ["C", 0.1678, 0.1665, 0.0122], ["C", 0.3352, 0.4982, 0.0132], ["C", 0.4955, 0.8276, 0.0134], ["C", 0.5014, 0.3315, 0.0145], ["C", 0.6681, 0.6672, 0.0142], ["C", 0.8326, 0.9992, 0.012], ["C", 0.6662, 0.1635, 0.0117], ["C", 0.8296, 0.5003, 0.0137], ["C", 0.0001, 0.8336, 0.0143], ["C", 0.9999, 0.3319, 0.0147], ["Si", 0.167, 0.6664, 0.0538], ["Si", 0.3339, 0.9996, 0.0543], ["Si", 0.1667, 0.1667, 0.0535], ["Si", 0.3336, 0.4999, 0.0538], ["Si", 0.4986, 0.8319, 0.0539], ["Si", 0.5002, 0.3329, 0.0544], ["Si", 0.6671, 0.6669, 0.0543], ["Si", 0.8333, 0.0001, 0.0535], ["Si", 0.6664, 0.1659, 0.0534], ["Si", 0.8325, 0.5, 0.0542], ["Si", 0.9997, 0.8332, 0.0543], ["Si", 0.9999, 0.3327, 0.0543], ["C", 0.1667, 0.5, 0.0675], ["C", 0.3333, 0.8333, 0.0675], ["C", 0.1667, 1.0, 0.0675], ["C", 0.3333, 0.3333, 0.0675], ["C", 0.5, 0.6667, 0.0675], ["C", 0.5, 0.1667, 0.0675], ["C", 0.6667, 0.5, 0.0675], ["C", 0.8333, 0.8333, 0.0675], ["C", 0.6667, 1.0, 0.0675], ["C", 0.8333, 0.3333, 0.0675], ["C", 0.0, 0.6667, 0.0675], ["C", 0.0, 0.1667, 0.0675], ["Si", 0.1667, 0.5, 0.1081], ["Si", 0.3333, 0.8333, 0.1081], ["Si", 0.1667, 1.0, 0.1081], ["Si", 0.3333, 0.3333, 0.1081], ["Si", 0.5, 0.6667, 0.1081], ["Si", 0.5, 0.1667, 0.1081], ["Si", 0.6667, 0.5, 0.1081], ["Si", 0.8333, 0.8333, 0.1081], ["Si", 0.6667, 1.0, 0.1081], ["Si", 0.8333, 0.3333, 0.1081], ["Si", 0.0, 0.6667, 0.1081], ["Si", 0.0, 0.1667, 0.1081], ["C", 0.1667, 0.6667, 0.1217], ["C", 0.3333, 0.0, 0.1217], ["C", 0.1667, 0.1667, 0.1217], ["C", 0.3333, 0.5, 0.1217], ["C", 0.5, 0.8333, 0.1217], ["C", 0.5, 0.3333, 0.1217], ["C", 0.6667, 0.6667, 0.1217], ["C", 0.8333, 0.0, 0.1217], ["C", 0.6667, 0.1667, 0.1217], ["C", 0.8333, 0.5, 0.1217], ["C", 0.0, 0.8333, 0.1217], ["C", 0.0, 0.3333, 0.1217], ["Si", 0.1667, 0.6667, 0.1622], ["Si", 0.3333, 0.0, 0.1622], ["Si", 0.1667, 0.1667, 0.1622], ["Si", 0.3333, 0.5, 0.1622], ["Si", 0.5, 0.8333, 0.1622], ["Si", 0.5, 0.3333, 0.1622], ["Si", 0.6667, 0.6667, 0.1622], ["Si", 0.8333, 0.0, 0.1622], ["Si", 0.6667, 0.1667, 0.1622], ["Si", 0.8333, 0.5, 0.1622], ["Si", 0.0, 0.8333, 0.1622], ["Si", 0.0, 0.3333, 0.1622], ["C", 1.0, 0.5, 0.1756], ["C", 0.1667, 0.8333, 0.1756], ["C", 0.0, 0.0, 0.1756], ["C", 0.1667, 0.3333, 0.1756], ["C", 0.3333, 0.6667, 0.1756], ["C", 0.3333, 0.1667, 0.1756], ["C", 0.5, 0.5, 0.1756], ["C", 0.6667, 0.8333, 0.1756], ["C", 0.5, 1.0, 0.1756], ["C", 0.6667, 0.3333, 0.1756], ["C", 0.8333, 0.6667, 0.1756], ["C", 0.8333, 0.1667, 0.1756], ["Si", 1.0, 0.5, 0.2163], ["Si", 0.1667, 0.8333, 0.2163], ["Si", 0.0, 0.0, 0.2163], ["Si", 0.1667, 0.3333, 0.2163], ["Si", 0.3333, 0.6667, 0.2163], ["Si", 0.3333, 0.1667, 0.2163], ["Si", 0.5, 0.5, 0.2163], ["Si", 0.6667, 0.8333, 0.2163], ["Si", 0.5, 1.0, 0.2163], ["Si", 0.6667, 0.3333, 0.2163], ["Si", 0.8333, 0.6667, 0.2163], ["Si", 0.8333, 0.1667, 0.2163], ["C", 0.1667, 0.6667, 0.2298], ["C", 0.3333, 0.0, 0.2298], ["C", 0.1667, 0.1667, 0.2298], ["C", 0.3333, 0.5, 0.2298], ["C", 0.5, 0.8333, 0.2298], ["C", 0.5, 0.3333, 0.2298], ["C", 0.6667, 0.6667, 0.2298], ["C", 0.8333, 0.0, 0.2298], ["C", 0.6667, 0.1667, 0.2298], ["C", 0.8333, 0.5, 0.2298], ["C", 0.0, 0.8333, 0.2298], ["C", 0.0, 0.3333, 0.2298], ["H", 0.1667, 0.6667, 0.2528], ["H", 0.3333, 0.0, 0.2528], ["H", 0.1667, 0.1667, 0.2528], ["H", 0.3333, 0.5, 0.2528], ["H", 0.5, 0.8333, 0.2528], ["H", 0.5, 0.3333, 0.2528], ["H", 0.6667, 0.6667, 0.2528], ["H", 0.8333, 0.0, 0.2528], ["H", 0.6667, 0.1667, 0.2528], ["H", 0.8333, 0.5, 0.2528], ["H", 0.0, 0.8333, 0.2528], ["H", 0.0, 0.3333, 0.2528], ["N", 0.3478, 0.6892, 0.6262], ["O", 0.8791, 0.8066, 0.8696], ["Si", 0.9242, 0.358, 0.7904], ["Si", 0.1461, 0.3681, 0.6919], ["Si", 0.4215, 0.5412, 0.7831], ["N", 0.7966, 0.4756, 0.6718], ["N", 0.5933, 0.6149, 0.7685], ["N", 0.0459, 0.9418, 0.7214], ["Si", 0.51, 0.6471, 0.9011], ["N", 0.6921, 0.9831, 0.6743], ["N", 0.0287, 0.855, 0.9133], ["N", 0.4527, 0.9867, 0.7768], ["Si", 0.3497, 0.3262, 0.9007], ["O", 0.2703, 0.4988, 0.8356], ["Si", 0.7968, 0.0019, 0.7474], ["O", 0.0025, 0.9875, 0.964], ["N", 0.1466, 0.3206, 0.6249], ["Si", 0.6705, 0.0853, 0.6501], ["Si", 0.3414, 0.7933, 0.7829], ["N", 0.0758, 0.4313, 0.9204], ["O", 0.7463, 0.4987, 0.7825], ["N", 0.533, 0.4953, 0.9643], ["O", 0.032, 0.3964, 0.8636], ["N", 0.0198, 0.7289, 0.6649], ["O", 0.3211, 0.9979, 0.9168], ["Si", 0.4133, 0.4861, 0.8453], ["N", 0.7693, 0.6985, 0.8215], ["Si", 0.6977, 0.2032, 0.7099], ["N", 0.1529, 0.3551, 0.9634], ["N", 0.8532, 0.8492, 0.6728], ["N", 0.9879, 0.1045, 0.7577], ["Si", 0.3472, 0.8402, 0.6423], ["O", 0.6572, 0.3326, 0.964], ["N", 0.6321, 0.8013, 0.9635], ["N", 0.5445, 0.6658, 0.6722], ["O", 0.198, 0.4909, 0.7174], ["N", 0.6505, 0.8007, 0.6265], ["O", 0.0744, 0.1977, 0.701], ["Si", 0.3334, 0.9947, 0.9512], ["Si", 0.3265, 0.3406, 0.6412], ["N", 0.082, 0.8023, 0.8186], ["Si", 0.9299, 0.7079, 0.8893], ["N", 0.4941, 0.3666, 0.6662], ["N", 0.3088, 0.8035, 0.6776], ["Si", 0.8412, 0.5255, 0.7072], ["N", 0.0245, 0.2825, 0.806], ["Si", 0.0907, 0.283, 0.771], ["N", 0.1797, 0.6875, 0.7639], ["Si", 0.1739, 0.9814, 0.8316], ["O", 0.0148, 0.3628, 0.6729], ["Si", 0.3766, 0.104, 0.7821], ["Si", 0.1278, 0.6873, 0.8024], ["O", 0.0292, 0.6284, 0.8877], ["Si", 0.6329, 0.3411, 0.6594], ["N", 0.5469, 0.6365, 0.8652], ["Si", 0.6748, 0.3492, 0.7636], ["O", 0.2131, 0.0332, 0.7687], ["N", 0.7974, 0.6495, 0.7189], ["Si", 0.6937, 0.3726, 0.8789], ["Si", 0.9936, 0.4587, 0.8921], ["O", 0.6572, 0.3339, 0.6246], ["O", 0.489, 0.7805, 0.9134], ["Si", 0.4011, 0.1895, 0.8516], ["N", 0.5719, 0.2431, 0.8599], ["Si", 0.9897, 0.3472, 0.9524], ["Si", 0.0058, 0.8463, 0.9501], ["Si", 0.1412, 0.7305, 0.6876], ["N", 0.2212, 0.8794, 0.6249], ["Si", 0.4702, 0.4897, 0.6854], ["N", 0.4672, 0.9542, 0.9616], ["N", 0.8302, 0.1847, 0.6283], ["Si", 0.8762, 0.8288, 0.7087], ["Si", 0.6394, 0.0747, 0.7712], ["N", 0.3313, 0.65, 0.9598], ["Si", 0.0941, 0.42, 0.8313], ["N", 0.4876, 0.267, 0.7634], ["O", 0.9332, 0.8394, 0.7755], ["N", 0.1901, 0.0409, 0.6724], ["N", 0.9888, 0.4865, 0.6258], ["N", 0.4553, 0.4945, 0.6224], ["Si", 0.156, 0.1, 0.7018], ["Si", 0.244, 0.492, 0.9386], ["N", 0.6429, 0.1954, 0.6754], ["O", 0.0271, 0.9934, 0.8239], ["Si", 0.4829, 0.6528, 0.6371], ["O", 0.7096, 0.9736, 0.7787], ["N", 0.3212, 0.1891, 0.6232], ["Si", 0.0008, 0.335, 0.6382], ["N", 0.3685, 0.3304, 0.864], ["N", 0.8568, 0.6695, 0.6244], ["N", 0.0162, 0.5109, 0.8129], ["N", 0.8395, 0.7004, 0.9625], ["N", 0.0303, 0.6012, 0.7124], ["N", 0.4988, 0.4929, 0.7215], ["Si", 0.2158, 0.0291, 0.639], ["Si", 0.3931, 0.3383, 0.7428], ["Si", 0.051, 0.9813, 0.7571], ["N", 0.3715, 0.1665, 0.9641], ["O", 0.2971, 0.2058, 0.7216], ["N", 0.966, 0.4811, 0.9656], ["N", 0.7034, 0.0918, 0.7347], ["Si", 0.9385, 0.8286, 0.8105], ["N", 0.7342, 0.252, 0.7842], ["Si", 0.6587, 0.5735, 0.7974], ["O", 0.4974, 0.3332, 0.9164], ["Si", 0.5129, 0.3311, 0.9516], ["Si", 0.6688, 0.667, 0.9519], ["N", 0.3566, 0.486, 0.9118], ["Si", 0.4841, 0.8076, 0.9484], ["Si", 0.9452, 0.8172, 0.6472], ["N", 0.241, 0.0274, 0.8654], ["O", 0.0292, 0.969, 0.6249], ["N", 0.165, 0.8622, 0.9643], ["N", 0.2849, 0.3785, 0.7666], ["Si", 0.7242, 0.6723, 0.8576], ["O", 0.413, 0.6892, 0.7843], ["N", 0.2952, 0.4106, 0.6728], ["Si", 0.1905, 0.0084, 0.9004], ["N", 0.7362, 0.3641, 0.7271], ["O", 0.656, 0.6678, 0.9172], ["O", 0.8567, 0.1892, 0.9634], ["Si", 0.9146, 0.5716, 0.645], ["N", 0.7471, 0.8446, 0.729], ["Si", 0.6511, 0.6515, 0.7345], ["Si", 0.1089, 0.5447, 0.7388], ["N", 0.7601, 0.5537, 0.8771], ["O", 0.2117, 0.1692, 0.9097], ["N", 0.5121, 0.9957, 0.6288], ["O", 0.8165, 0.3565, 0.8962], ["N", 0.4879, 0.4908, 0.8129], ["N", 0.3388, 0.1157, 0.8174], ["Si", 0.6916, 0.8354, 0.6633], ["N", 0.0121, 0.3864, 0.7578]]}, "definitions": "The barrier for holes is the channel's valence edge less the insulator's, and that for electrons is the insulator's conduction edge less the channel's. By our own rule, the glass's valence edge passes over one filled level for every 20 anions, which in oxides usually puts it 0.2 to 0.7 eV under the highest, and with nitrogen can put it further. Its conduction edge passes over up to as many empty levels that are spread over fewer than ten atoms.", "run_times": ["r²SCAN and HSE06 on the channel's crystal (8 atoms): 8 s on 16 vCPUs (Intel Xeon).", "melt, quench and vibrations of the glass with PET-MAD, 6 runs (129 atoms): 2,822 to 3,154 s each on 4 vCPUs (AMD EPYC).", "r²SCAN relaxation of the glass in the DFT code, 5 runs (129 atoms): 83 to 142 s each on 16 vCPUs (AMD EPYC, Intel Xeon).", "levels of the glass in the DFT code, once with HSE06 and twice with dielectric-dependent PBE0, 5 runs (129 atoms): 141 to 441 s each on 16 vCPUs (AMD EPYC, Intel Xeon).", "r²SCAN relaxation of the glass in the DFT code, with no result: 363 s on 16 vCPUs (Intel Xeon).", "melt and quench of the insulator on the channel with PET-MAD, 10 runs (301 atoms): 1,222 to 1,950 s each on 16 vCPUs (AMD EPYC).", "r²SCAN relaxation of the stack in the DFT code, 10 runs (397 atoms): 173 to 459 s each on 16 vCPUs (Intel Xeon)."]}